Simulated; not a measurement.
{"formula": "KInSe2", "space_group": "C2/c", "property": "relaxed structure and ground state", "method": {"name": "r²SCANh", "program": "dft", "in_general": "The crystal is relaxed with density functional theory in a plane-wave PAW code, using r²SCANh, a hybrid of r²SCAN with a tenth of exact exchange, with spin. DFT starts from a learned potential's guess (PET-MAD or PET-OMat) where that lies near the starting structure, and from the starting structure too where the guess goes far. A few collinear magnetic orders are tried wherever a moment survives, and the relaxation keeps the starting symmetry unless such an order lowers it. All this is at 0 K, for perfectly ordered crystals, without zero-point energy, spin–orbit coupling, a Hubbard U or long-range dispersion forces. Here r²SCAN relaxes each crystal first and searches its magnetic orders. r²SCANh then relaxes it again on a coarser k-mesh, and its energy is corrected to the usual mesh by the change that r²SCAN shows between the two. That leaves an error of about 2 meV per atom in an insulator, and up to 20 in a metal. Where both functionals give a crystal no moments and a gap of over 0.15 eV, and r²SCAN shows that the coarser mesh displaces its structure, that is corrected in the same way."}, "values": {"volume_Å3_per_atom": 32.03, "density_g_per_cm3": 4.04, "formation_energy_eV_per_atom": -1.147, "band_gap_eV": 2.64, "least_direct_gap_eV": 2.64, "magnetic_order": "none"}, "structure": {"cell": {"a": 11.523, "b": 11.524, "c": 15.662, "beta": 99.72}, "sites": [["K", "8f", 0.023, 0.1756, 0.3856], ["K", "8f", 0.2281, 0.4234, 0.1201], ["In", "8f", 0.1002, 0.1919, 0.6536], ["In", "8f", 0.1472, 0.4401, 0.8418], ["Se", "4e", 0, 0.4209, 0.25], ["Se", "4e", 0, 0.9451, 0.25], ["Se", "8f", 0.0592, 0.307, 0.9468], ["Se", "8f", 0.1973, 0.0571, 0.5541], ["Se", "8f", 0.2395, 0.1804, 0.2576]], "relaxed_in": "r²SCANh", "starting_structure": "a measured one from the Crystallography Open Database", "before_relaxation": {"space_group": "C2/c", "cell": {"a": 11.414, "b": 11.41, "c": 15.586, "beta": 100.6}, "sites": [["K", "8f", 0.0329, 0.1867, 0.3866], ["K", "8f", 0.2174, 0.4385, 0.1175], ["In", "8f", 0.1005, 0.1884, 0.656], ["In", "8f", 0.1477, 0.4368, 0.8438], ["Se", "4e", 0, 0.425, 0.25], ["Se", "4e", 0, 0.9499, 0.25], ["Se", "8f", 0.0493, 0.3126, 0.9466], ["Se", "8f", 0.2007, 0.0619, 0.5547], ["Se", "8f", 0.2372, 0.1881, 0.2497]]}}, "measured": ["Measured at an unlisted temperature: a = 11.414 Å, b = 11.410 Å, c = 15.586 Å and β = 100.60° (Hua Hsueh Hsueh Pao 58, 1005, 2000; COD 1526917). The relaxed volume is 2.7% larger. In the measured cell, the relaxed fractional coordinates put every atom within 0.22 Å of its measured place."], "notes_on_the_results": {"notes": ["Relaxed KInSe₂: space group C2/c, 32 atoms in the primitive cell, 32.03 Å³ per atom, 4.04 g/cm³", "Neighbours: K1 has 7 Se at 3.30 to 3.92 Å [1 more Se at 4.44 Å]. K2 has 7 Se at 3.34 to 3.88 Å [1 more Se at 4.53 Å]. In1 and In2 have 4 Se at 2.57 to 2.60 Å [InSe₄ tetrahedron, angles 102 to 116°]. Se1, Se2 and Se5 have 2 In at 2.58 to 2.60 Å (103 to 105° apart) and 4 K at 3.38 to 3.59 Å. Se3 and Se4 have 2 In at 2.57 to 2.59 Å (104 to 105° apart) and 3 K (2 at 3.30 to 3.37 and 1 at 3.88 to 3.92 Å). The shortest K–In distance is 3.98 Å.", "Formation energy: −1.147 eV per atom, from bcc K (space group Im-3m), tetragonal In (space group I4/mmm) and trigonal Se (space group P3_121).", "Magnetism: no moments.", "r²SCAN had relaxed the crystal to 32.16 Å³ per atom.", "Band gap (r²SCANh): 2.64 eV, direct, at Γ. The valence bands are as high at a point near k = (0.16, 0.17, 0.04), to within 0.01 eV. On this structure r²SCAN's gap is 2.10 eV, and direct. Here k is in the reciprocal axes of the conventional cell."]}, "run_times": {"this_calculation": ["The learned potential PET-MAD, first guess at the structure, which DFT may not use (32 atoms): 15 s on 4 vCPUs (AMD EPYC).", "r²SCAN single point, 3 runs (32 atoms): from 17 s (48 k-points) to 33 s (12 k-points, spin-polarised) on 16 vCPUs, summing to 76 s.", "r²SCAN single point (32 atoms, 9 k-points): 16 s on 4 vCPUs (AMD EPYC).", "r²SCAN relaxation (32 atoms, 12 k-points, 8 steps): 19 s on 16 vCPUs (AMD EPYC).", "r²SCANh relaxation (32 atoms, 9 k-points, 5 steps): 74 s on 32 vCPUs (AMD EPYC).", "r²SCAN single point with band energies, 3 runs (32 atoms, 12 k-points): from 13 s (bands at 20 k-points) to 20 s (bands at 37 k-points) on 16 vCPUs (AMD EPYC), summing to 50 s.", "r²SCANh single point with band energies (32 atoms, 9 k-points, bands at 1 k-point): 65 s on 32 vCPUs (AMD EPYC).", "Together these used 1.9 vCPU-hours."]}}